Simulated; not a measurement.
{"formula": "ErMn2Ge2", "space_group": "I4/mmm", "property": "electric field gradients and quadrupole couplings", "method": {"name": "r²SCAN", "program": "our DFT code", "known_error": "In our tests on 74 crystals, none a known magnet or with a U, 83 quadrupole couplings lay typically 10% from the measured ones, but small ones can be far off, and in four salts with nearly degenerate d orbitals Fe's Mössbauer splittings were mostly 1.6 to 3 times too large."}, "notes": ["The gradients are for atoms at rest. Vzz is the tensor's principal value of largest size. A coupling is the size of eQVzz/h, for the isotope's tabulated quadrupole moment Q (Stone, IAEA, INDC(NDS)-0833, 2021).", "In our tests on five metals of lanthanides with 4f in the core, each relaxed in both codes, our DFT code's and VASP's gradients at atoms other than the lanthanide and Pt differed by up to a quarter, and small ones and their asymmetries by more.", "Any hyperfine field from the 4f moments of Er is left out.", "The remaining notes are on the crystal's structure and ground state.", "Er is calculated as trivalent, with its 4f electrons held in the core, so their moment and levels are left out. Its PAW file is pslibrary's, regenerated with an added f projector that was set by agreement with VASP.", "r²SCAN can give a metal moments that are too large, or that the real one lacks, and can choose the wrong order.", "r²SCAN's large moments on Mn made several metals' volumes over 5% too large in our tests."], "caution": "Some of these results are doubtful; see the notes after them.", "structure": {"cell": {"a": 4.044, "c": 10.847}, "sites": [["Er", "2a", 0, 0, 0], ["Mn", "4d", 0, 0.5, 0.25], ["Ge", "4e", 0, 0, 0.3851]], "relaxed_in": "r²SCAN", "starting_structure": "a calculated one from the Materials Project"}, "values": {"sites": {"Er": {"Vzz_1e21_V_per_m2": null}, "Mn": {"Vzz_1e21_V_per_m2": -0.22, "asymmetry": 0.06, "Vzz_axis": "at right angles to c", "isotope": "55Mn", "quadrupole_coupling_size_MHz": 1.79, "highest_NQR_line_MHz": 0.536}, "Ge": {"Vzz_1e21_V_per_m2": 8.65, "asymmetry": 0.0, "isotope": "73Ge", "quadrupole_coupling_size_MHz": 41.0, "highest_NQR_line_MHz": 6.83}}}, "ground_state": {"method": "r²SCAN", "program": "our DFT code", "energy_above_hull_meV_per_atom": 0, "magnetic_order_without_4f_moments": "antiferromagnetic"}, "notes_on_the_results": {"notes": ["In 10²¹ V/m², Vzz comes out as −3.6 (asymmetry 0.00) at Er. That isn't given as a value, since the 4f electrons are frozen as a round shell, which leaves out their own gradient.", "Among the atoms of Mn, Vzz lies along 2 different directions.", "By Löwdin's projections, Mn's d orbitals hold 5.65 electrons, and dxy + dx²−y² − (dxz + dyz)/2 − dz² is +0.03, with z along the axis of Vzz. These counts move charge from anions to cations, so they compare only between sites with like neighbours, and to about 0.03 electron. A positive imbalance makes Vzz more positive, but uneven p orbitals, which aren't counted, often outweigh it.", "At Ge, a coarser mesh of k-points may change the gradient by up to a quarter, or by 0.04 × 10²¹ V/m² where it is small.", "The gradients are those of the magnetic state, whose order, uneven filling of the orbitals or slight distortion can give a site a gradient or an asymmetry that the structure's symmetry forbids. Where it makes a site's atoms differ, the largest is given. Vzz runs from −3.60 to −2.74 at Er and from +8.12 to +8.65 at Ge. An NQR line leaves out the hyperfine field of that order, which would split it.", "The remaining notes are on the crystal's structure and ground state.", "In its magnetic order, a distortion shifts atoms by up to 0.03 Å, which is averaged out in the structure that is given."]}, "run_times": {"this_property": ["Our DFT code, r²SCAN single point with electric field gradients, 2 runs (20 atoms, spin-polarised): 33 s (288 k-points) and 36 s (484 k-points) on 16 vCPUs (AMD EPYC).", "Our DFT code, r²SCAN single point (20 atoms, 400 k-points, spin-polarised): 84 s on 16 vCPUs (AMD EPYC).", "Together these used 41 vCPU-minutes."]}}